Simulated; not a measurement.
{"molecule": "Rh(Me-amd)", "what": "The cross section and rate for the ionisation of (N,N'-dimethylacetamidinato)rhodium by electrons, with its polarisability, in the gas", "formula": "C4H9N2Rh", "ligands": {"Me-amd": "N,N'-dimethylacetamidinato"}, "about": "Each species is calculated as one molecule in vacuum, in its lowest form found. Molecules are chosen to fill series, and some have never been made.", "series": ["The ions of M(Me-amd), in the gas", "The ions of RhX, in the gas", "The ions of Rh(Me-amd)(C2H4)ₙ, in the gas", "The ions of Rh(Me-amd)(CO)ₙ, in the gas"], "method": {"structure": "The lowest form found of the neutral, a singlet, from starts that the learned potential OrbMol-v2 proposed. It was relaxed in ωB97X-D3(BJ), in PySCF.", "cross_section": "The binary-encounter-Bethe (BEB) model of Kim and Rudd (Phys. Rev. A 50, 3954), a formula with no fitted constant, on the binding and kinetic energies of Hartree–Fock orbitals from PySCF 2.15.1. Those are in def2-TZVP. The level with the largest share (88%) of the orbital that ωB97X-D3(BJ)'s ion lacks is moved to ωB97M-V's vertical ionisation energy, as is any that lies above that, and the others keep Hartree–Fock's energies, which are often too deep. The rates depend strongly on those levels, so they're rougher than the peak. It's the total over all the ions that a collision gives, but leaves out excitation followed by autoionisation. Orbitals of like energies are listed together. Atoms beyond Ne have that basis uncontracted, and SBKJC core potentials, after Huo and Kim (Chem. Phys. Lett. 319, 576). Ionisation from those cores is left out.", "on_G₀W₀'s_levels": "The same sum, on ωB97X-D3(BJ)'s orbitals in that basis, with their binding energies from PySCF's G₀W₀ (density-fitted, by analytic continuation), and with no level moved. Each estimates a band of the photoelectron spectrum, without spin–orbit coupling, though beyond about 20 eV a real band often breaks up into satellites. Levels that DFT puts deeper than 40 eV only keep DFT's energies, and are marked so. A level's make-up is Löwdin's, in the free atoms' orbitals. Each spin has levels of its own, which only roughly stand for the ion's multiplets.", "dipole_and_polarisability": "ωB97M-V without its VV10 term, in PySCF, with all electrons in x2c-TZVPPall and diffuse functions. The polarisability is the electronic part alone, from the dipole in small static fields."}, "checks_against_measurements": ["On 1 measured peak cross section of a transition metal's compound, BEB on Hartree–Fock's levels is off by 0.30 Å² (2.0%), but that is too few to judge. BEB on G₀W₀'s levels is off by 9.7%.", "The rates, and the cross sections away from the peak, aren't checked.", "On 23 measured first photoelectron bands of transition metals' compounds (mostly closed shells), G₀W₀ is off by a mean of 0.25 eV (2.6%) and at most 0.7 eV, which passes the limit of 5% that was set beforehand. Their deeper levels aren't checked.", "On 16 measured polarisabilities (of hydrides, halides, three metallocenes and OsO4), ωB97M-V is off by a mean of 0.31 Å³ (3.6%), which passes the limit of 6% that was set beforehand, as do its trends. It had no case like this one, so this counts as unchecked."], "doubts": ["Some of these results are doubtful; see the notes after them."], "vertical_ionisation_energy_eV": {"ωB97M-V": 6.4, "PBE0-D3(BJ)": 6.28, "r²SCAN-D4": 6.23, "B2GP-PLYP-D3(BJ)": 6.49, "CCSD(T)": 6.41}, "Hartree–Fock_orbitals_[binding_eV,kinetic_eV,electrons]": [[7.6, 54.2, 1], [8.1, 48.8, 1], [8.4, 62.6, 2, "moved to the ionisation energy"], [9.0, 70.5, 2], [9.2, 64.3, 1], [10.3, 59.3, 1], [10.4, 75.3, 2], [11.4, 49.5, 2], [12.5, 50.7, 1], [12.6, 37.8, 2], [12.8, 49.6, 1], [14.2, 41.0, 2], [14.6, 30.8, 2], [15.1, 28.1, 4], [15.5, 27.2, 2], [16.7, 26.4, 2], [17.4, 32.3, 2], [17.4, 36.7, 2], [18.9, 41.9, 2], [23.4, 41.7, 2], [25.6, 37.8, 2], [26.9, 38.4, 2], [30.7, 49.9, 2], [33.9, 49.3, 2], [61.8, 65.0, 4], [63.3, 64.5, 2], [99.6, 43.0, 2], [306.1, 436.0, 8], [422.0, 601.9, 4]], "BEB_cross_section_Å²": {"8 eV": 0.411, "10 eV": 1.34, "12 eV": 2.56, "15 eV": 4.71, "20 eV": 9.06, "30 eV": 15.3, "50 eV": 20.5, "70 eV": 21.7, "100 eV": 21.2, "200 eV": 17.1, "500 eV": 10.2, "1000 eV": 6.21}, "its_peak": {"eV": 76, "Å²": 21.7}, "BEB_rate_coefficient_for_Maxwellian_electrons_m³_per_s": {"kT = 2 eV": {"value": 1.6e-15, "with_the_methods'_highest_and_lowest_ionisation_energies": [1.6e-15, 1.7e-15]}, "kT = 3 eV": {"value": 8.2e-15, "with_the_methods'_highest_and_lowest_ionisation_energies": [8e-15, 8.5e-15]}, "kT = 5 eV": {"value": 3.8e-14, "with_the_methods'_highest_and_lowest_ionisation_energies": [3.8e-14, 3.9e-14]}, "kT = 10 eV": {"value": 1.7e-13, "with_the_methods'_highest_and_lowest_ionisation_energies": [1.6e-13, 1.7e-13]}}, "on_G₀W₀'s_levels": {"G₀W₀_levels_[binding_eV,kinetic_eV,electrons,make-up]": [[6.5, 63.7, 3, "70% Rh 4d"], [6.6, 67.9, 1, "64% Rh 4d, 27% N 2p"], [6.9, 71.1, 2, "90% Rh 4d"], [7.8, 72.0, 2, "94% Rh 4d"], [8.1, 53.6, 1, "50% N 2p, 39% Rh 4d"], [8.5, 55.1, 1, "45% Rh 4d, 44% N 2p"], [10.3, 48.1, 2, "50% N 2p, 22% C 2p"], [11.3, 47.7, 2, "42% N 2p, 22% Rh 4d"], [11.6, 36.1, 2, "39% C 2p, 31% N 2p"], [13.4, 40.5, 2, "50% C 2p, 26% N 2p"], [13.9, 32.7, 2, "54% C 2p, 33% H 1s"], [14.3, 28.8, 4, "58% C 2p, 32% H 1s"], [14.6, 27.9, 2, "54% C 2p, 30% H 1s"], [15.4, 27.0, 2, "55% C 2p"], [16.0, 36.7, 2, "50% C 2p, 24% N 2p"], [16.1, 32.6, 2, "48% C 2p, 25% N 2p"], [17.1, 42.9, 2, "37% C 2p"], [21.0, 43.4, 2, "30% C 2s, 30% H 1s"], [22.8, 38.8, 2, "39% C 2s, 26% H 1s"], [23.6, 39.7, 2, "50% C 2s, 26% H 1s"], [26.3, 50.8, 2, "43% N 2s, 24% C 2p"], [28.8, 50.3, 2, "41% N 2s, 33% C 2s"], [54.0, 65.2, 4, "100% Rh 4p", "DFT's"], [54.8, 65.0, 2, "99% Rh 4p", "DFT's"], [87.6, 43.7, 2, "99% Rh 4s", "DFT's"], [280.2, 435.5, 8, "99% C 1s", "DFT's"], [391.6, 601.4, 4, "100% N 1s", "DFT's"]], "BEB_cross_section_Å²": {"8 eV": 0.882, "10 eV": 2.61, "12 eV": 4.43, "15 eV": 7.34, "20 eV": 12.6, "30 eV": 19.6, "50 eV": 25.1, "70 eV": 26.0, "100 eV": 25.2, "200 eV": 20.0, "500 eV": 11.8, "1000 eV": 7.15}, "its_peak": {"eV": 70, "Å²": 26.0}, "BEB_rate_coefficient_for_Maxwellian_electrons_m³_per_s": {"kT = 2 eV": 2.9e-15, "kT = 3 eV": 1.3e-14, "kT = 5 eV": 5.7e-14, "kT = 10 eV": 2.2e-13}, "agreement": "Its first level, at 6.45 eV, is within 1% of ωB97M-V's vertical ionisation energy without its spin–orbit shift. Its peak is 20% above that on Hartree–Fock's levels, and its rate at kT = 3 eV is 64% above theirs."}, "in_ωB97M-V": {"dipole_moment_D": 1.42, "mean_polarisability_Å³": 15.4}, "atoms_in_ωB97X-D3(BJ)_Å": "Rh 0.000 0.000 0.000; C 0.262 -0.810 -3.121; N 0.079 -1.090 -1.717; C -0.826 -1.946 -1.258; C -1.620 -2.900 -2.105; N -0.975 -1.786 0.052; C -2.074 -2.351 0.796; H -0.598 -0.274 -3.567; H 1.153 -0.178 -3.250; H 0.431 -1.732 -3.705; H -1.901 -3.796 -1.534; H -1.052 -3.210 -2.992; H -2.547 -2.412 -2.448; H -3.048 -1.890 0.539; H -2.161 -3.440 0.638; H -1.903 -2.193 1.871", "notes_on_the_results": {"doubts": ["The triplet of Rh(Me-amd) lies too close to its singlet to be sure of its spin.", "In the reference determinant of CCSD(T), Rh(Me-amd) is a mixture of spins (⟨S²⟩ is 0.49, against 0.00 for a pure singlet), which makes CCSD(T) and B2GP-PLYP-D3(BJ) less sure.", "In the reference determinant of CCSD(T), Rh(Me-amd)⁺ at the neutral's structure is a mixture of spins (⟨S²⟩ is 0.98, against 0.75 for a pure doublet), which makes CCSD(T) and B2GP-PLYP-D3(BJ) less sure."]}, "run_times": ["ωB97X-D3(BJ) relaxations of a neutral species, with its vibrations, and its single points in four functionals and with spin–orbit coupling, and its ions at that structure, its Hartree–Fock orbitals and its dipole in small fields, in PySCF (16 atoms): 1,881 s on 8 vCPUs (AMD EPYC).", "ωB97X-D3(BJ) single points of a neutral and its cation, with the neutral's Hartree–Fock orbitals and G0W0 levels, in PySCF (16 atoms): 325 s on 8 vCPUs (AMD EPYC)."]}